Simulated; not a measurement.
{"formula": "HfS3", "space_group": "P2_1/m", "property": "point defect", "of": {"defect": "F on S's site", "site": ["S", "2e", 0.7377, 0.25, 0.4466]}, "method": {"name": "HSE06 supercell at one k-point, with the atoms held where r²SCAN+rVV10 left them after a search in PBEsol, and corrected for its size", "program": "VASP 6.6.1, with our DFT code for the band gap and the permittivities, and pydefect 0.10.1 for the correction", "known_error": "Twenty donors' levels were 0.13 eV from measured ones on average, but the eight deeper than 0.1 eV were 0.3 off and the worst 1.2."}, "notes": ["A DX centre isn't ruled out, since the search has missed that deep state of charge −1 in other such donors. Only the nearest neighbours are listed, so longer bonds may be left out.", "A shallow level's depth isn't the hybrid's own, since the model takes its mass and permittivity from the study in r²SCAN.", "The remaining notes are on the crystal's structure and ground state.", "The gap in r²SCAN+rVV10 is typically 20 to 30% too narrow, by our tests."], "caution": "Some of these results are doubtful; see the notes after them.", "structure": {"cell": {"a": 5.104, "b": 3.596, "c": 8.987, "beta": 97.43}, "sites": [["Hf", "2e", 0.2149, 0.25, 0.3453], ["S", "2e", 0.0302, 0.25, 0.8277], ["S", "2e", 0.6233, 0.25, 0.8301], ["S", "2e", 0.7377, 0.25, 0.4466]], "relaxed_in": "r²SCAN+rVV10", "starting_structure": "a calculated one from the Materials Project"}, "values": {"host_band_gap_eV": 1.97, "stable_charges": [1, 0], "further_charges_may_be_stable": true, "transition_levels": [{"charges": "+1/0", "above_valence_band_eV": 1.87, "below_conduction_band_eV": 0.1, "kind": "shallow donor"}]}, "ground_state": {"method": "r²SCAN+rVV10", "program": "our DFT code", "energy_above_hull_meV_per_atom": 0, "magnetic_order": "none"}, "notes_on_the_results": {"notes": ["Charges from +1 to −1 were calculated, in a supercell of 48 atoms whose images lie 9.7 Å apart. There, at one k-point, VASP relaxed ten defect structures with PBEsol, and then, with r²SCAN+rVV10, the best at each charge that the defect held. A relaxation stops, often at its first step in the second functional, once it is predicted to gain under 4 meV more in the first or 8 meV in the second, and that gain is counted. One that runs out of steps may have up to 50 meV left. The size correction (after Kumagai and Oba) uses a static permittivity of 5.8 to 14.6 by axis. Of three sites it is on the one that is lowest at a charge of +1, by 0.66 and 0.67 eV in PBEsol. Its other charges were started only there, and on another site its levels may differ.", "VASP then ran HSE06 on two of the defect's structures and on the perfect cell, with the atoms held. Those are the states that were stable in r²SCAN or might become so, and the hybrid hasn't tested any other charge. The valence-band top is the perfect cell's highest level, moved by r²SCAN's step from its k-point to the true top, and the gap of 2.0 eV is HSE06's by our DFT code. These values leave out spin–orbit coupling, which hardly changes the ground state's gap.", "As the Fermi level rises through the gap, the defect's charge goes from +1 to 0. (+1/0) is shallow: no deeper state of its electron was found, and a hydrogen-like model with a calculated band mass of 0.66 free-electron masses binds it by roughly 0.1 eV. No negative state was found to be stable in the gap.", "Counting from the valence-band top, the study from r²SCAN+rVV10's energies, in the same gap, has (+1/0) shallow, about 0.1 eV from its own band's edge by a hydrogen-like model.", "At a charge of +1, it has 2 Hf at 2.22 Å, where S had 4 Hf at 2.58 to 2.71 Å, and lies 0.5 Å off the site.", "In HSE06 some of the charge is in a band at a charge of 0, so that state is left out.", "These further numbers aren't settled. A state at a charge of 0 isn't counted, since some of the charge is in a band. If it is counted, then by HSE06's own states, at +1 and 0, (+1/0) lies 0.08 eV inside the conduction band. The energy of so spread an electron depends on the cell. At its one k-point, the perfect crystal's lowest empty level lies 0.36 eV above the conduction-band bottom, and the electron gains up to 0.13 eV by exchange with itself."]}, "run_times": {"this_property": ["Our DFT code, r²SCAN single point, 2 runs (8 atoms): 3 s (60 k-points) and 7 s (252 k-points) on 4 vCPUs (AMD EPYC).", "Our DFT code, r²SCAN single point with band energies, 4 runs (8 atoms): from 4 s (60 k-points, bands at 11 k-points) to 10 s (120 k-points, bands at 4 k-points) on 4 vCPUs, summing to 27 s.", "Our DFT code, HSE06 single point with band energies (8 atoms, 96 k-points, bands at 4 k-points): 96 s on 16 vCPUs (Intel Xeon).", "Our DFT code, r²SCAN DFPT Γ-point phonons, permittivity and Born charges with their ground state (8 atoms, 96 k-points, 640-point k-mesh for the field's response in a reduced basis): 3.9 min on 16 vCPUs (AMD EPYC).", "pydefect, finite-size charge corrections, 10 runs: 2 to 3 s each on 4 vCPUs (Intel Xeon), summing to 22 s.", "Its runs, timed or not, include those on the perfect crystal, and the semilocal search for the defect's structures."]}}